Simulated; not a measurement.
{"formula": "NaPdO(AsO4)", "space_group": "C2/c", "property": "electric field gradients and quadrupole couplings", "method": {"name": "r²SCAN", "program": "dft", "known_error": "In our tests on 74 crystals, none a known magnet or with a U, 83 quadrupole couplings lay typically 10% from the measured ones, but small ones can be far off, and in four salts with nearly degenerate d orbitals Fe's Mössbauer splittings were mostly 1.6 to 3 times too large."}, "notes": ["The gradients are for atoms at rest. Vzz is the tensor's principal value of largest size. A coupling is the size of eQVzz/h, for the isotope's tabulated quadrupole moment Q (Stone, IAEA, INDC(NDS)-0833, 2021). A site's number counts its element's sites in the structure's order.", "The gradients are those of the magnetic state, whose order, uneven filling of the orbitals or slight distortion can give a site a gradient or an asymmetry that the structure's symmetry forbids. Where it makes a site's atoms differ, the largest is given. An NQR line leaves out the hyperfine field of that order, which would split it.", "The remaining notes are on the crystal's structure and ground state.", "Without a U, r²SCAN can turn an insulating oxide or halide with moments into a metal.", "r²SCAN can give a metal moments that are too large, or that the real one lacks, and can choose the wrong order."], "caution": "Some of these results are doubtful; see the notes after them.", "structure": {"cell": {"a": 6.596, "b": 8.837, "c": 7.142, "beta": 114.97}, "sites": [["Na", "4e", 0, 0.3389, 0.25], ["Pd", "4a", 0, 0, 0], ["As", "4e", 0, 0.6897, 0.25], ["O", "4e", 0, 0.0891, 0.25], ["O", "8f", 0.1199, 0.2052, 0.6249], ["O", "8f", 0.1839, 0.4291, 0.9306]], "relaxed_in": "r²SCAN", "starting_structure": "a calculated one from the Alexandria database"}, "values": {"sites": {"Na": {"Vzz_1e21_V_per_m2": 1.9, "asymmetry": 0.23, "isotope": "23Na", "quadrupole_coupling_size_MHz": 4.78, "highest_NQR_line_MHz": 2.41}, "Pd": {"Vzz_1e21_V_per_m2": null}, "As": {"Vzz_1e21_V_per_m2": -1.5, "asymmetry": 0.69, "Vzz_axis": "along b", "isotope": "75As", "quadrupole_coupling_size_MHz": 11.3, "highest_NQR_line_MHz": 6.08}, "O1": {"Vzz_1e21_V_per_m2": 13.9, "asymmetry": 0.85, "isotope": "17O", "quadrupole_coupling_size_MHz": 8.6, "highest_NQR_line_MHz": 2.33}, "O2": {"Vzz_1e21_V_per_m2": 13.8, "asymmetry": 0.81, "isotope": "17O", "quadrupole_coupling_size_MHz": 8.53, "highest_NQR_line_MHz": 2.33}, "O3": {"Vzz_1e21_V_per_m2": 14.9, "asymmetry": 0.64, "isotope": "17O", "quadrupole_coupling_size_MHz": 9.23, "highest_NQR_line_MHz": 2.59}}}, "ground_state": {"method": "r²SCAN", "program": "dft", "energy_above_hull_meV_per_atom": 39, "magnetic_order": "ferromagnetic", "kind_of_order_is_decided_in_this_method": false}, "notes_on_the_results": {"notes": ["In 10²¹ V/m², Vzz comes out as −14.5 (asymmetry 0.24) at Pd. That isn't given as a value, since it's what is left of large parts that cancel, on which our codes have disagreed.", "By Löwdin's projections, As's p orbital along the axis of Vzz holds 0.67 electrons, and the two across it 0.66 each on average. These counts move charge from anions to cations, so they compare only between sites with like neighbours, and to about 0.03 electron. In our tests an imbalance of under 0.2 electron followed the gradient poorly.", "At Na, O1, O2 and O3, a coarser mesh of k-points may change the gradient by up to a quarter, or by 0.04 × 10²¹ V/m² where it is small.", "Where the asymmetry is near 1, Vzz's sign and axis say little.", "The remaining notes are on the crystal's structure and ground state.", "The magnetic order is undecided, since the lowest states are too close to rank with confidence."]}, "run_times": {"this_property": ["r²SCAN single point with electric field gradients, 2 runs (16 atoms, spin-polarised): 1.7 min (567 k-points) and 7.9 min (1,152 k-points) on 16 vCPUs (Intel Xeon).", "r²SCAN single point (16 atoms, 567 k-points, spin-polarised): 2.4 min on 16 vCPUs (Intel Xeon).", "Together these used 3.2 vCPU-hours."]}}